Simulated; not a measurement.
{"formula": "K3Cd2OsO6", "space_group": "C2/m", "property": "magnetic ground state among collinear orders", "method": {"name": "r²SCAN", "program": "dft", "known_error": "On insulators without a U in our tests, it told rightly whether a magnet has a net moment or is an antiferromagnet in 124 of 135, missed measured ordered moments by 0.4 μB on average, and gave an order to 9 of 22 that really have none. Its competing phases and elements may have used any of our builds. Put on one zero, their energies agreed within 0.13 meV per atom in nine of ten, but about one magnetic run in fifty ended in another state."}, "notes": ["The moments are spins alone, and a site's is that within a sphere whose radius is about 0.4 of its atom's shortest bond. That holds only a third to three quarters of a 4d or 5d ion's spin.", "A label such as O1 counts that element's sites, in the structure's order.", "The values with spin–orbit coupling rest on a further run, with no atom moved and the spins started along c. All the others leave it out.", "The magnetic orders were compared without spin–orbit coupling, which is strong on Os, and can change which is lowest."], "caution": "Some of these results are doubtful; see the notes after them.", "structure": {"cell": {"a": 5.805, "b": 10.032, "c": 6.262, "beta": 108.04}, "sites": [["K", "2a", 0, 0, 0], ["K", "4g", 0, 0.326, 0], ["Cd", "4h", 0, 0.1658, 0.5], ["Os", "2d", 0, 0.5, 0.5], ["O", "4i", 0.2764, 0, 0.6871], ["O", "8j", 0.2051, 0.3562, 0.6835]], "relaxed_in": "r²SCAN", "starting_structure": "a calculated one from the Alexandria database"}, "values": {"magnetic_order": "antiferromagnetic", "kind_of_order_is_decided_in_this_method": true, "net_moment_μB_per_formula_unit": 0.0, "site_moments_μB": {"Os": [1.4, -1.4], "O1": [0.09, -0.09], "O2": [0.07, -0.07]}, "with_spin_orbit": {"sizes_of_spin_moments_μB": {"Os": 1.35}}, "without_it_on_the_same_k_points": {"sizes_of_spin_moments_μB": {"Os": 1.4}}, "list_of_orders": [{"order": "the ground state's order (spins opposed in 2/3 of the Os–Os pairs at 5.79 Å, all at 6.27 Å and all at 7.11 Å)", "energy_meV_per_magnetic_atom": -68}, {"order": "spins opposed in 2/3 of the Os–Os pairs at 5.79 Å, all at 6.27 Å and none at 7.11 Å", "energy_meV_per_magnetic_atom": -67}, {"order": "spins opposed in 2/3 of the Os–Os pairs at 5.79 Å, none at 6.27 Å and all at 7.11 Å", "energy_meV_per_magnetic_atom": -67}, {"order": "spins opposed in 2/3 of the Os–Os pairs at 5.79 Å, none at 6.27 Å and none at 7.11 Å", "energy_meV_per_magnetic_atom": -67}, {"order": "parallel spins", "energy_meV_per_magnetic_atom": 0}]}, "ground_state": {"method": "r²SCAN", "program": "dft", "energy_above_hull_meV_per_atom": 8}, "notes_on_the_results": {"notes": ["By their coarse meshes of k-points, the list's energies can be several meV off.", "Spins are opposed in 2/3 of the Os–Os pairs at 5.80 Å and in all at 6.26 Å.", "This is the lowest state found from seven collinear starts. The list's distances and energies, per Os, are from rougher runs with fewer k-points, on the structure relaxed from parallel spins. With the two compared states relaxed and with the full k-points, this state lies 69 meV per Os below parallel spins. The list leaves out further states, from −1.1 up.", "By our own fit to the orders' energies, the Os–Os pairs at 5.79 Å favour opposed spins, yet this order has 1/3 of them parallel. So a non-collinear order, which this search leaves out, is likely to be lower.", "Without a U, the gap in r²SCAN of a compound with moments on an open d shell can be several times too narrow."]}}